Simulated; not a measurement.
{"formula": "YV2Co10", "space_group": "Immm", "property": "relaxed structure and formation energy", "method": {"name": "r²SCAN", "program": "dft", "known_error": "On magnetic metals in our tests, it missed measured formation enthalpies by 0.08 eV per atom and volumes by 2% on average. Its competing phases and elements may have used any of our builds. Put on one zero, their energies agreed within 0.13 meV per atom in nine of ten, but about one magnetic run in fifty ended in another state."}, "notes": ["A learned potential took the relaxation's first steps, and DFT finished it. No distortion of lower symmetry was looked for, except any that an order of spins or orbitals brings, so the crystal may be unstable against one.", "The hull is built from a list of measured and predicted phases of these elements, in the same method. Most of those were relaxed by a learned potential and then loosely by DFT, which in a few left the potential's cell as it was.", "In our tests the cohesive energies of 22 transition metals missed by 0.4 eV per atom on average, and a compound carries its elements' errors in proportion.", "The states at the Fermi level are averaged over about 0.1 eV.", "A label such as Co1 counts that element's sites, in the structure's order.", "The formation energy is relative to hcp Y (ferromagnetic in r²SCAN, unlike the real metal; the moments lower that metal by about 40 meV per Y atom), bcc V and ferromagnetic fcc Co (lower in r²SCAN than its usual form).", "Our list of phases has no other structure of this formula, so none was compared.", "The relaxed crystal is itself among the listed phases, one from the Materials Project.", "r²SCAN puts the magnetic metals Cr, Fe and Co too low in energy beside many of their compounds, so one that has been made can seem unstable, most of all where that element is among its competing phases. In our tests, the formation energies of CoSb, Co₂P, Zr₂Co, HfCo₂, FeGe, FeSi and Cr₃Si lay about 0.1 to 0.2 eV per atom above measured ones, but those of Pt's alloys with Cr or Fe (CrPt₃, FePt, FePt₃ and Fe₃Pt) lay about as far below.", "r²SCAN can give a metal moments that are too large, or that the real one lacks, and can choose the wrong order."], "values": {"formation_energy_eV_per_atom": -0.047, "energy_above_hull_meV_per_atom": 50, "cohesive_energy_eV_per_atom": 4.72, "band_gap_eV": 0.0, "states_at_fermi_level_per_eV_per_atom": 0.81, "unenhanced_sommerfeld_coefficient_mJ_per_K2_per_mol_of_atoms": 1.92, "density_g_per_cm3": 8.08, "volume_Å3_per_atom": 12.34, "magnetic_order": "ferrimagnetic", "kind_of_order_is_decided_in_this_method": true, "net_moment_μB_per_formula_unit": 14.91, "dimensions_of_bonding": 3, "is_polar": false, "nearest_neighbours_Å": {"V–V": 2.23, "Co–Co": 2.32, "Y–Co": 2.97}, "neighbours": {"Y": "18 Co (8 at 2.97, 2 at 3.01 and 8 at 3.16 Å) and 2 V at 3.03 Å", "V": "1 V at 2.23 Å, 12 Co (6 at 2.57, 2 at 2.60 and 4 at 2.83 Å) and 1 Y at 3.03 Å", "Co1": "9 Co at 2.34 to 2.59 Å, 4 V at 2.83 Å and 1 Y at 3.01 Å", "Co2": "8 Co (4 at 2.38, 2 at 2.59 and 2 at 2.63 Å), 2 V at 2.57 Å and 2 Y at 2.97 Å [distorted icosahedron]", "Co3": "8 Co (4 at 2.40, 2 at 2.56 and 2 at 2.63 Å), 2 V at 2.60 Å and 2 Y at 2.97 Å [distorted icosahedron]", "Co4": "8 Co at 2.32 to 2.54 Å, 2 V at 2.57 Å and 2 Y at 3.16 Å [icosahedron]"}, "lowest_mixture_of_other_formulas": [{"formula": "YCo11", "space_group": "I4_1/amd", "share_of_atoms": 0.591, "formation_energy_eV_per_atom": -0.06, "structure_is_from": "our own calculations"}, {"formula": "VCo", "space_group": "Pm-3m", "share_of_atoms": 0.308, "formation_energy_eV_per_atom": -0.155, "structure_is_from": "the Materials Project"}, {"formula": "Y3Co8", "space_group": "Im-3m", "share_of_atoms": 0.102, "formation_energy_eV_per_atom": -0.14, "structure_is_by_analogy": true}], "energy_above_that_mixture_meV_per_atom": 50}, "measured": ["Measured on YCo10V2 (ThMn12 type, I4/mmm): saturation moment per atom 0.54 μB (average per 3d transition metal atom).", "Measured on YCo10V2 (ThMn12 type, I4/mmm): saturation moment per atom 0.553 μB (77 K)."], "structure": {"cell": {"a": 4.637, "b": 8.352, "c": 8.281}, "sites": [["Y", "2a", 0, 0, 0], ["V", "4i", 0, 0, 0.3653], ["Co", "4g", 0, 0.3601, 0], ["Co", "4h", 0, 0.2776, 0.5], ["Co", "4j", 0.5, 0, 0.2243], ["Co", "8k", 0.25, 0.25, 0.25]], "relaxed_in": "r²SCAN", "before_relaxation": {"source": "a calculated one from the Materials Project", "space_group": "Immm", "cell": {"a": 4.653, "b": 8.305, "c": 8.323}, "sites": [["Y", "2a", 0, 0, 0], ["V", "4i", 0, 0, 0.3618], ["Co", "4g", 0, 0.3597, 0], ["Co", "4h", 0, 0.281, 0.5], ["Co", "4j", 0.5, 0, 0.222], ["Co", "8k", 0.25, 0.25, 0.25]]}}, "run_times": {"relaxation_and_ground_state": ["The learned potential PET-OMat, first guess at the structure, which DFT may not use (13 atoms): 9 s on 4 vCPUs (AMD EPYC).", "r²SCAN single point (13 atoms, 75 k-points, spin-polarised): 1.9 min on 4 vCPUs (Intel Xeon).", "r²SCAN single point (13 atoms, 320 k-points, spin-polarised, light settings): 24 s on 16 vCPUs (AMD EPYC).", "r²SCAN relaxation, 3 runs (13 atoms, 256 k-points, spin-polarised): from 14 s (5 steps) to 24 s (9 steps) on 16 vCPUs (AMD EPYC), summing to 52 s.", "r²SCAN single point (13 atoms, 320 k-points, light settings): 17 s on 4 vCPUs (Intel Xeon).", "r²SCAN single point, 27 runs (spin-polarised): from 13 s to 2.5 min (both of those: 13 atoms, 320 k-points, light settings) on 16 vCPUs, summing to 16 min.", "r²SCAN single point with band energies (13 atoms, 540 k-points, bands at 224 k-points, spin-polarised): 27 s on 16 vCPUs (AMD EPYC).", "Together these used 4.9 vCPU-hours."]}}